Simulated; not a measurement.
{"material": "amorphous SiO₂/largely crystalline HfO₂ with an oxide layer of 50% Ge and 50% Sr", "family": "dipole layers between amorphous silica and largely crystalline hafnia", "design": {"dopant": "Ge", "codopant": "Sr", "share": 50}, "added_cations_1e14_per_cm2": {"Ge": 3.63, "Sr": 3.63}, "method": "Learned potentials made this structure. NEP89 quenched the two films, and PET-MAD relaxed them, and then, with every mass set to 25 u, melted the middle of the stack at 5000 K, held it at 3200 K for 4.5 ps, cooled it to 1400 K in 9 ps and then to 100 K, and relaxed it. r²SCAN at 500 eV (PAW, Γ point, dipole correction) then relaxed it for up to 12 steps, towards 0.12 eV/Å. Atoms tagged 0 stayed where the potentials put them, and those tagged 2 moved as one body. The undoped stacks' and crystalline oxides' values were calculated beforehand in the DFT code, with the same PAW files. A threshold shift is the vacuum step of a blank, which is the same stack with a layer of HfO₂, less this stack's.", "check_against_measurements": "This method missed its check: for six elements, differences between mean shifts were 0.32 V off, where 0.25 was allowed and predicting no change gives 0.44. That supports a large change's direction, and not its size. The other quantities are unchecked. No measured shift was compared for Ge. Measured with Sr alone, in other stacks: the most negative of five caps of unknown dose (Kirsch et al., Applied Physics Letters, 2008), whose shifts were 0.25 to 0.6 V in size (Sivasubramani et al., VLSI Symposium 2007).", "limits": "There is no silicon channel, gate metal or fixed charge, and the layer was put at the interface by hand. The potentials have no explicit long-range electrostatics. PET-MAD's energies favour large dipoles more than r²SCAN's do, so it probably exaggerates differences between layers. The slab's free faces can set its gap. The melt's height is fixed by an assumed volume for each oxide, which the added thickness mostly repeats.", "note": "This is one small glass. Its step scatters from glass to glass by 0.6 to 1.2 V, depending on the layer, so only the mean of many is a prediction. A state's shares are as the DFT code divides it among the atoms, and another division would give other shares.", "zero_of_the_shifts": "The blank only adds HfO₂ to HfO₂, which should shift nothing, yet its vacuum step lies 0.26 ± 0.05 V from that of the stack with no layer, for an unknown cause. So the zero of these shifts is unsure by about that much, and those from the blank were mostly more negative than the measured ones.", "threshold_shift_of_all_cells_V": {"mean": -0.64, "standard_error": 0.074, "cells": 128, "mean_from_the_stack_with_no_layer": -0.375}, "r2SCAN": {"vacuum_step_hafnia_less_silica_eV": -1.119, "slab_gap_eV": 3.759, "highest_filled_state_shares": {"O": 0.95, "Si": 0.01, "Hf": 0.01, "Ge": 0.02, "Sr": 0.02}, "lowest_empty_state_shares": {"O": 0.4, "Si": 0.0, "Hf": 0.58, "Ge": 0.02, "Sr": 0.0}, "threshold_shift_V": -0.44, "largest_force_left_eV_per_angstrom": 0.733, "dopants": {"Ge": {"effective_coordination_number": 3.94, "oxygen_bond_angstrom": 1.769, "share_of_its_oxygens_on_Si": 0.19, "share_of_its_oxygens_on_Hf": 0.69}, "Sr": {"effective_coordination_number": 4.73, "oxygen_bond_angstrom": 2.486, "share_of_its_oxygens_on_Si": 0.62, "share_of_its_oxygens_on_Hf": 0.25}}, "Si_O_Si_bridges": 42, "oxygens_on_one_Si": 11, "O_O_bonds": 0}, "structure_from_the_learned_potentials": {"cell_angstrom": [10.5, 10.5, 29.0], "elements": "O O Si O O O O Si Si O O Si O O O Si O O Si Si Si O O Si O O O Si O O Si Si O O O O O Si Si O O O Si Si O O Si O O Si O O O O O O O O O Si O Si Si O O O O Si Si O O Si O Hf O Hf O Hf Hf O O Hf Hf O O O O Hf O O O O O O O Hf O Hf O Hf O Hf O O Hf O O Hf O O O Hf O Hf O O O O O Hf O O O Hf O O O O Hf Hf O Hf Hf Hf O O O Hf O O O O O Hf Ge Ge Sr Sr O O Ge O O O O O Ge Sr O O O O Sr O", "tags": "01110100010100111001001000001100110001001010111011101010000110101111011111221112112122221122211211111212211122222222111112111212122112122221122211111111111111111111", "positions_angstrom": [[2.293, 9.936, 7.137], [7.959, 0.634, 9.618], [5.683, 7.795, 12.196], [2.813, 5.4, 10.661], [10.026, 10.475, 7.342], [9.557, 8.907, 13.257], [7.614, 9.796, 6.033], [3.198, 8.731, 6.543], [0.568, 2.601, 8.61], [4.326, 1.014, 12.918], [9.346, 1.275, 5.245], [4.403, 0.047, 11.667], [1.461, 1.271, 8.618], [9.196, 4.045, 5.377], [6.122, 5.628, 15.438], [6.142, 5.985, 9.727], [7.735, 10.089, 14.848], [6.15, 9.936, 8.189], [1.002, 10.329, 8.037], [9.18, 2.321, 13.322], [3.392, 6.002, 7.419], [3.493, 7.612, 7.696], [8.233, 7.444, 14.907], [0.441, 7.893, 5.742], [5.853, 1.203, 6.227], [0.282, 7.858, 7.384], [1.754, 5.787, 7.486], [6.083, 5.442, 6.684], [5.838, 7.307, 10.606], [5.702, 0.401, 10.749], [0.398, 6.431, 8.194], [9.341, 2.633, 6.166], [7.096, 8.386, 12.744], [3.815, 2.992, 10.48], [2.081, 8.043, 5.471], [0.166, 2.857, 7.068], [4.703, 9.292, 6.061], [3.028, 4.096, 9.712], [6.062, 10.117, 6.573], [10.09, 9.16, 5.161], [4.356, 4.245, 13.902], [6.029, 2.026, 8.688], [1.665, 6.497, 10.963], [9.2, 10.286, 5.937], [0.979, 9.465, 9.427], [1.516, 3.752, 9.182], [1.951, 9.38, 10.722], [9.614, 5.577, 7.599], [9.804, 0.184, 11.185], [4.744, 5.67, 14.464], [9.816, 2.447, 9.646], [6.267, 6.156, 8.127], [2.503, 7.881, 10.77], [4.55, 5.86, 6.218], [3.191, 10.403, 10.612], [10.116, 6.56, 5.231], [7.469, 5.895, 5.911], [5.995, 3.833, 6.688], [8.076, 2.392, 7.146], [6.395, 0.58, 9.317], [4.649, 9.033, 12.328], [9.087, 5.544, 6.022], [8.985, 1.415, 10.558], [3.85, 4.76, 8.389], [1.324, 9.692, 12.222], [0.995, 6.347, 12.353], [6.539, 4.73, 10.503], [10.344, 10.174, 12.606], [6.465, 2.39, 7.17], [8.336, 2.165, 11.878], [0.486, 6.5, 9.77], [8.095, 8.81, 13.971], [6.466, 4.589, 20.129], [8.013, 0.675, 19.645], [4.635, 0.516, 21.829], [8.127, 1.778, 23.408], [9.853, 4.771, 20.277], [1.151, 5.794, 19.648], [2.997, 3.26, 18.343], [6.373, 2.929, 23.837], [1.872, 6.622, 17.72], [6.23, 8.535, 18.451], [9.873, 4.364, 22.306], [9.926, 2.484, 16.627], [4.634, 5.766, 21.824], [9.88, 0.487, 23.782], [1.124, 0.521, 21.825], [4.629, 7.025, 23.405], [4.656, 2.042, 18.126], [8.311, 4.173, 18.293], [9.883, 8.179, 23.835], [8.13, 8.494, 22.022], [4.632, 8.493, 22.017], [6.381, 9.882, 20.136], [9.686, 9.884, 20.097], [4.628, 1.778, 23.408], [6.406, 1.924, 20.019], [4.623, 5.962, 19.723], [8.003, 9.712, 18.144], [6.333, 3.23, 18.52], [2.785, 4.048, 16.516], [1.125, 1.778, 23.407], [2.787, 7.098, 20.006], [1.124, 3.245, 22.016], [1.126, 7.029, 23.402], [2.948, 9.87, 20.167], [10.213, 10.196, 16.587], [8.581, 1.072, 16.048], [6.384, 0.488, 23.78], [4.627, 3.24, 22.013], [2.876, 5.736, 23.767], [9.88, 9.616, 22.309], [8.123, 5.771, 21.825], [2.876, 4.359, 22.303], [8.124, 3.244, 22.018], [1.118, 5.769, 21.822], [4.748, 4.517, 18.294], [0.911, 4.063, 18.445], [6.485, 7.11, 19.912], [9.778, 8.8, 18.312], [4.615, 7.263, 18.199], [2.877, 8.176, 23.834], [2.834, 1.892, 20.001], [4.577, 0.728, 19.725], [2.885, 4.578, 20.045], [6.378, 5.736, 23.781], [9.908, 7.046, 19.235], [6.377, 8.178, 23.839], [2.978, 8.472, 18.442], [6.383, 9.611, 22.311], [8.135, 0.52, 21.827], [1.232, 0.65, 19.718], [8.165, 5.823, 19.649], [6.376, 4.363, 22.308], [2.17, 0.956, 15.074], [9.875, 2.93, 23.835], [2.877, 0.487, 23.776], [8.129, 7.026, 23.409], [2.876, 2.928, 23.833], [4.614, 9.804, 18.276], [9.837, 1.85, 19.384], [1.129, 8.496, 22.011], [9.874, 5.737, 23.778], [2.88, 9.612, 22.308], [1.474, 0.216, 16.445], [2.22, 5.713, 16.214], [5.534, 3.073, 12.044], [2.019, 3.218, 14.179], [10.089, 0.932, 13.618], [1.768, 1.338, 17.831], [9.873, 3.219, 18.198], [7.501, 1.665, 17.658], [6.003, 8.478, 16.311], [10.187, 3.525, 13.269], [5.189, 6.642, 13.19], [3.584, 6.465, 15.319], [6.938, 7.041, 16.061], [4.207, 9.916, 14.883], [0.858, 5.445, 15.255], [8.106, 2.308, 14.539], [2.492, 9.254, 16.565], [7.717, 6.964, 17.669], [9.782, 5.838, 13.646], [1.103, 9.375, 18.678]]}, "structure_after_r2SCAN": {"cell_angstrom": [10.5, 10.5, 29.0], "elements": "O O Si O O O O Si Si O O Si O O O Si O O Si Si Si O O Si O O O Si O O Si Si O O O O O Si Si O O O Si Si O O Si O O Si O O O O O O O O O Si O Si Si O O O O Si Si O O Si O Hf O Hf O Hf Hf O O Hf Hf O O O O Hf O O O O O O O Hf O Hf O Hf O Hf O O Hf O O Hf O O O Hf O Hf O O O O O Hf O O O Hf O O O O Hf Hf O Hf Hf Hf O O O Hf O O O O O Hf Ge Ge Sr Sr O O Ge O O O O O Ge Sr O O O O Sr O", "tags": "01110100010100111001001000001100110001001010111011101010000110101111011111221112112122221122211211111212211122222222111112111212122112122221122211111111111111111111", "positions_angstrom": [[2.293, 9.936, 7.137], [7.946, 0.556, 9.611], [5.397, 7.776, 12.008], [2.859, 5.414, 10.613], [10.026, 10.475, 7.342], [9.317, 8.886, 12.83], [7.614, 9.796, 6.033], [3.198, 8.731, 6.543], [0.568, 2.601, 8.61], [4.191, 1.104, 12.848], [9.346, 1.275, 5.245], [4.301, 0.106, 11.625], [1.461, 1.271, 8.618], [9.196, 4.045, 5.377], [5.892, 5.524, 15.155], [5.993, 5.982, 9.694], [7.407, 10.005, 14.386], [6.15, 9.936, 8.189], [1.002, 10.329, 8.037], [9.053, 2.285, 13.164], [3.392, 6.002, 7.419], [3.493, 7.612, 7.696], [8.03, 7.365, 14.474], [0.441, 7.893, 5.742], [5.853, 1.203, 6.227], [0.282, 7.858, 7.384], [1.754, 5.787, 7.486], [6.083, 5.442, 6.684], [5.426, 7.292, 10.425], [5.628, 0.421, 10.724], [0.398, 6.431, 8.194], [9.341, 2.633, 6.166], [6.918, 8.241, 12.32], [3.798, 2.974, 10.491], [2.081, 8.043, 5.471], [0.166, 2.857, 7.068], [4.703, 9.292, 6.061], [3.031, 4.083, 9.708], [6.062, 10.117, 6.573], [10.09, 9.16, 5.161], [4.272, 4.133, 13.597], [6.029, 2.026, 8.688], [1.692, 6.472, 10.958], [9.2, 10.286, 5.937], [0.945, 9.435, 9.4], [1.513, 3.74, 9.209], [1.891, 9.36, 10.71], [9.614, 5.577, 7.599], [9.988, 0.425, 11.067], [4.496, 5.571, 14.206], [9.732, 2.53, 9.526], [6.267, 6.156, 8.127], [2.489, 7.879, 10.758], [4.55, 5.86, 6.218], [3.079, 10.443, 10.589], [10.116, 6.56, 5.231], [7.469, 5.895, 5.911], [5.995, 3.833, 6.688], [8.076, 2.392, 7.146], [6.376, 0.571, 9.314], [4.513, 9.103, 12.294], [9.087, 5.544, 6.022], [8.958, 1.47, 10.436], [3.85, 4.76, 8.389], [1.214, 9.612, 12.194], [1.079, 6.235, 12.361], [6.551, 4.84, 10.549], [10.233, 10.167, 12.464], [6.465, 2.39, 7.17], [8.22, 2.175, 11.711], [0.492, 6.477, 9.777], [7.864, 8.73, 13.548], [6.117, 4.398, 19.635], [7.69, 0.502, 19.18], [4.306, 0.314, 21.342], [7.798, 1.576, 22.92], [9.515, 4.5, 19.772], [0.849, 5.617, 19.199], [2.647, 3.076, 17.819], [6.044, 2.727, 23.349], [1.652, 6.389, 17.375], [5.922, 8.369, 18.022], [9.544, 4.161, 21.818], [9.642, 2.271, 16.287], [4.305, 5.564, 21.336], [9.551, 0.285, 23.295], [0.794, 0.319, 21.337], [4.3, 6.823, 22.918], [4.319, 1.847, 17.594], [7.965, 4.007, 17.811], [9.553, 7.976, 23.347], [7.801, 8.292, 21.534], [4.303, 8.29, 21.529], [6.049, 9.696, 19.663], [9.349, 9.689, 19.616], [4.299, 1.576, 22.92], [6.046, 1.742, 19.538], [4.288, 5.755, 19.24], [7.694, 9.557, 17.678], [5.986, 3.046, 18.035], [2.312, 3.825, 15.961], [0.795, 1.576, 22.919], [2.496, 6.916, 19.61], [0.795, 3.043, 21.528], [0.797, 6.827, 22.914], [2.625, 9.684, 19.679], [9.9, 9.969, 16.136], [8.326, 0.909, 15.666], [6.054, 0.285, 23.292], [4.298, 3.038, 21.526], [2.547, 5.534, 23.28], [9.551, 9.413, 21.821], [7.794, 5.569, 21.337], [2.546, 4.157, 21.815], [7.795, 3.042, 21.53], [0.789, 5.567, 21.334], [4.383, 4.327, 17.777], [0.611, 3.884, 18.001], [6.199, 6.909, 19.425], [9.423, 8.548, 17.842], [4.318, 7.104, 17.767], [2.548, 7.974, 23.346], [2.496, 1.707, 19.489], [4.228, 0.564, 19.231], [2.578, 4.378, 19.57], [6.048, 5.534, 23.294], [9.608, 6.851, 18.887], [6.048, 7.975, 23.351], [2.651, 8.271, 18.001], [6.054, 9.409, 21.823], [7.806, 0.318, 21.339], [0.88, 0.427, 19.226], [7.861, 5.633, 19.178], [6.046, 4.16, 21.82], [1.915, 0.745, 14.651], [9.546, 2.728, 23.347], [2.548, 0.284, 23.288], [7.8, 6.824, 22.922], [2.547, 2.725, 23.346], [4.3, 9.64, 17.768], [9.501, 1.674, 18.971], [0.8, 8.293, 21.524], [9.544, 5.535, 23.29], [2.551, 9.409, 21.821], [1.152, -0.014, 15.976], [1.795, 5.536, 15.793], [5.657, 3.014, 11.964], [2.165, 2.861, 13.535], [9.8, 0.819, 13.553], [1.443, 1.095, 17.365], [9.546, 3.08, 17.822], [7.174, 1.49, 17.221], [5.774, 8.322, 15.897], [10.17, 3.378, 13.052], [4.92, 6.644, 13.018], [3.236, 6.237, 14.995], [6.777, 6.936, 15.647], [4.091, 9.921, 14.837], [0.215, 5.685, 15.181], [7.86, 2.311, 14.256], [2.168, 9.033, 16.128], [7.598, 6.891, 17.231], [9.586, 5.718, 13.22], [0.754, 9.12, 18.236]]}, "run_times": ["melt and quench of 2 cells with the learned potential PET-MAD, 64 runs (164 atoms): 3,518 to 6,139 s each on 4 vCPUs (AMD EPYC).", "r²SCAN relaxation, 128 runs (164 atoms): 112 to 991 s each on 16 vCPUs (AMD EPYC, Intel Xeon).", "HSE06 single point, 4 runs (164 atoms): 433 to 729 s each on 16 vCPUs (AMD EPYC, Intel Xeon)."]}